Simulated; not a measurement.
{"step": "SiI3CH3* → SiI2CH3* + I*", "face": "C54-TiSi₂(131)", "about": "Part of a network of reactions for the thermal atomic layer deposition of TiSi2 on itself. The slab was cut from the crystal at rev-vdW-DF2's lattice (a = 4.805, b = 8.267, c = 8.541 Å), and is 7.5 Å thick, with its lowest 50% of atoms held and Si and Ti outermost. In rev-vdW-DF2 its surface energy is 10% above that of the lowest face that was tried, (111), at chemical potentials midway between those of the film's equilibria with its two neighbouring solids. In rev-vdW-DF2's tests of this slab with Cl, CO and an adatom, a finer k-mesh than the energies' moved an energy of adsorption by up to 0.01 eV (0.8%), a wider cell (where the site was the same) by 0.008 eV (0.5%), and more held layers by 0.01 eV (0.7%), where the percentages are of those energies' mean size. By rev-vdW-DF2's static energies this ending would take up more Si even at the film's Si-poor limit, so a lone fragment here binds to a face that would probably be partly covered. The film is taken to be this form of the crystal, though it may grow in another, or be amorphous.", "method": "Plane-wave PAW DFT in our DFT code. rev-vdW-DF2 made the structures and vibrations, from starts that learned potentials proposed, and r²SCAN+rVV10, optB88-vdW and RPBE are single points on those structures. optB88-vdW is close kin to rev-vdW-DF2, so their agreement shows little, and RPBE has no dispersion, so it binds large fragments too weakly. A star marks what is adsorbed. Each fragment is alone in its cell on a clean face, where a film that grows is crowded and rough. Energies are electronic, with no zero-point energy unless they say so. The slab is Ti24Si48, with its lowest 36 atoms held, in a cell of 1.11 nm² by 25 Å, with a dipole correction. Its k-mesh is 2×2 shifted for structures and 3×3 shifted for energies, which are extrapolated from a Gaussian smearing of 0.2 eV. Each energy had a search for lower electronic states. rev-vdW-DF2's also tested for a magnet, and the other methods have spin only where it found one. Wavenumbers are with the slab held still, so by the reduced mass the stretch of a bond to one of its atoms is too low, by up to about half where that atom is much the lighter. Reactants and products are each at their lowest found, and apart, from runs that aren't among those timed here. For a metal complex that any cycle doses, a whole silane, H2, O2, O3 and N2O, that is only among the forms in which it lands from the gas. Free molecules and solids were relaxed in rev-vdW-DF2 too, in cells and meshes of their own, and each method has one cutoff for them and the slab. Atoms count as bonded within 1.22 times the sum of their covalent radii plus 0.1 Å, and hollows of different stacking aren't told apart.", "search": "The learned potential PET-MAD began 18 scans and 40 guesses with the bonds half made, and refined the lowest, which it also tried at 24 other places. Another learned potential climbed from 32 copies of the lowest tops. DFT tried 4 of the lowest paths, and a lower one may exist. Moves between sites and conformers are taken to be faster than the step. One calculator jumped between all these structures, which is the likely cause of any warning on its trajectory's energy.", "known_errors": ["Against 15 barriers of small molecules on Ru, Rh, Ir and NiAl, derived from measurements (three are those of functionals that match molecular beams, one of them RPBE), the mean absolute error was 0.41 eV (46% of the mean size) in rev-vdW-DF2, 0.50 (55%) in r²SCAN+rVV10, 0.35 (39%) in optB88-vdW and 0.16 (18%) in RPBE. On average rev-vdW-DF2 put the 7 from the gas 0.56 eV (77%) too low, the 5 splittings on the surface 0.29 eV (31%) too low and the 3 recombinations 0.28 eV (22%) too high. In rev-vdW-DF2, 29 differences between them of over 0.2 eV (0.87 on average) were 58% off, and 86% had the right sign. So rev-vdW-DF2 missed our pass mark (0.2 eV and 25%, with differences under 50% off and 85% right in sign). RPBE met it. Trends between faces are barely tested. No measured case had a halogen, a precursor or a large ligand, or was on Mo or a silicide.", "A random 162 steps were searched again on PET-MAD alone, about three times as hard and from another seed. In rev-vdW-DF2 its top was over 0.1 eV lower (about 14% of a typical barrier) in 24, and that much higher in 11. Only 10 of the lower ones were converged saddles that lead to the products, and those were at most 0.5 eV lower.", "As a test of the program alone, VASP made r²SCAN+rVV10 single points on the same structures for 1099 steps of smaller fragments without spin. Its barriers differed from our DFT code's by a mean 0.004 eV (0.6% of their mean size), and by at most 0.03."], "outcome": "The top is a saddle that was converged on DFT's forces, with a negative curvature along its mode. DFT relaxations from its two sides gave the structures before and after it. Those could stop at 0.05 eV/Å, so either may be a shelf and no true minimum.", "top_above_the_reactants_eV": {"rev-vdW-DF2": 0.01, "r²SCAN+rVV10": 0.01, "optB88-vdW": 0.0, "RPBE": 0.01, "range": "0.01 eV, of values near zero (0.01 eV without RPBE)"}, "top_above_the_free_molecule_eV": {"rev-vdW-DF2": -2.74, "r²SCAN+rVV10": -2.61, "optB88-vdW": -2.72, "RPBE": -0.89, "range": "1.85 eV, 83% of their mean size (0.13 eV without RPBE)", "signs": "agree"}, "rates": {"about": "By transition-state theory, at kT/h over the highest in free energy of the top and the two sides, with no tunnelling, diffusion or count of equivalent paths. Where two fragments meet, a constant is per site, and is to be multiplied by both coverages. The adsorbate's atoms vibrate harmonically on a rigid slab, with imaginary modes and those under 50 cm⁻¹ raised to that, which understates the entropy of what is loosely bound.", "°C": [200, 300, 400], "forward": {"rev-vdW-DF2_zero_point_change_to_the_top_eV": 0.0, "rev-vdW-DF2_prefactor_over_the_top_at_300_°C_per_s": "2.0e+12", "log10_rate_constant_per_s": {"rev-vdW-DF2": [12.2, 12.3, 12.3], "r²SCAN+rVV10": [12.2, 12.2, 12.2], "optB88-vdW": [12.3, 12.3, 12.3], "RPBE": [12.2, 12.3, 12.3], "range": [0.1, 0.1, 0.1], "range_without_RPBE": [0.1, 0.1, 0.1]}}, "backward": {"rev-vdW-DF2_zero_point_change_to_the_top_eV": -0.01, "rev-vdW-DF2_prefactor_over_the_top_at_300_°C_per_s": "3.2e+12", "log10_rate_constant_per_s": {"rev-vdW-DF2": [0.1, 2.2, 3.8], "r²SCAN+rVV10": [-1.0, 1.4, 3.0], "optB88-vdW": [-0.6, 1.7, 3.3], "RPBE": [-2.7, 0.0, 1.8], "range": [2.8, 2.2, 2.0], "range_without_RPBE": [1.1, 0.8, 0.8]}}, "from_the_gas": {"about": "Of an ideal gas that is trapped at every collision, and then either leaves or takes this step, on 15 sites a nm².", "collisions_per_site_and_s_at_10_Pa": [3900.0, 3600.0, 3300.0], "log10_chance_per_collision": {"rev-vdW-DF2": [0.0, 0.0, 0.0], "r²SCAN+rVV10": [0.0, 0.0, 0.0], "optB88-vdW": [0.0, 0.0, 0.0], "RPBE": [0.0, 0.0, 0.0], "range": [0.0, 0.0, 0.0], "range_without_RPBE": [0.0, 0.0, 0.0]}}}, "in_rev-vdW-DF2": {"apart": {"SiI3CH3*": "Si to 1 Ti; I to 1 Ti; I to 2 Ti; I to 1 Si and 1 Ti", "SiI2CH3*": "Si to 1 Si and 2 Ti; I to 1 Ti (×2)", "I*": "I to 1 Ti"}, "along_the_path": {"before": {"eV_against_the_top_on_the_structures_mesh": -0.01, "parting_Si5–I6_Å": 2.87, "bonded": "Si to 1 Ti; I to 1 Ti; I to 2 Ti; I to 1 Si and 1 Ti"}, "top": {"eV_against_the_top_on_the_structures_mesh": 0.0, "parting_Si5–I6_Å": 3.17, "bonded": "Si to 1 Ti; I to 1 Ti; I to 2 Ti; I to 1 Si and 1 Ti"}, "after": {"eV_against_the_top_on_the_structures_mesh": -1.68, "parting_Si5–I6_Å": 3.66, "bonded": "Si to 3 Si and 2 Ti; I to 1 Ti; I to 2 Ti; I to 2 Si and 1 Ti"}}, "at_the_top": {"bonds_to_the_slab_Å": {"Si5–Ti(s)": [2.61], "I6–Ti(s)": [2.71], "I7–Ti(s)": [2.97, 2.98], "I8–Si(s)": [2.88], "I8–Ti(s)": [2.96]}, "own_bonds_Å": {"C1–H2": 1.1, "C1–H3": 1.1, "C1–H4": 1.1, "C1–Si5": 1.91, "Si5–I7": 2.93, "Si5–I8": 2.8}, "bader_charge_e": -1.01, "bader_charges_e": {"C1": -0.71, "H2": 0.03, "H3": 0.03, "H4": 0.03, "Si5": 0.91, "I6": -0.49, "I7": -0.45, "I8": -0.36}, "work_function_eV": {"clean": 4.38, "with_it": 4.3}, "d_band_centre_of_the_bonded_atoms_when_clean_eV": 1.09, "largest_move_of_a_slab_atom_Å": 0.39, "wavenumbers_cm-1": "34i 34 41 55 64 69 78 81 91 106 110 132 157 187 212 635 725 743 1210 1387 1392 2948 3025 3040", "structure_Å": "C1 0.00 0.00 4.06; H2 -0.77 -0.72 4.39; H3 0.89 -0.10 4.70; H4 -0.39 1.02 4.18; Si5 0.41 -0.25 2.22; I6 2.20 2.31 2.70; I7 -0.73 -2.95 2.20; I8 2.93 -1.46 2.15; Ti(s) -0.85 -0.93 0.03; Ti(s) 2.77 2.35 0.05; Ti(s) 0.01 -3.89 -0.53; Ti(s) 3.73 -0.67 -0.59; Si(s) 1.53 -1.92 -0.33"}}, "notes": ["Past the top further bonds part, to give SiCH3* + 3 I*, so the path doesn't end at the equation's products, and any backward rate follows only from detailed balance."], "doubts": ["Some of these results are doubtful; see the notes after them."], "notes_on_the_results": {"doubts": ["On PET-MAD the molecule broke as it landed in 17 of 112 tries, so it probably also has a faster way to split than this one."]}, "run_times": ["a search for a fragment's poses with the learned potential PET-MAD (80 atoms): 1,060 s on 16 vCPUs (AMD EPYC).", "a search for a step's saddles with the learned potential PET-MAD (80 atoms): 944 s on 16 vCPUs (Intel Xeon).", "rev-vdW-DF2 search for a saddle and its ends in our DFT code, with the learned potential PET-MAD choosing the steps, 2 runs (80 atoms): 649 to 2,013 s each on 16 vCPUs (Intel Xeon).", "rev-vdW-DF2 relaxation of a slab in our DFT code (72 atoms): 31 s on 16 vCPUs (AMD EPYC).", "rev-vdW-DF2 single point on a slab in our DFT code, with a search for lower electronic states, 3 runs (72 to 80 atoms): 14 to 732 s each on 16 vCPUs (AMD EPYC, Intel Xeon).", "r²SCAN+rVV10 single point on a slab in our DFT code, with a search for lower electronic states, 2 runs (72 to 80 atoms): 104 to 108 s each on 16 vCPUs (AMD EPYC).", "optB88-vdW single point on a slab in our DFT code, with a search for lower electronic states, 2 runs (72 to 80 atoms): 31 to 65 s each on 16 vCPUs (AMD EPYC, Intel Xeon).", "RPBE single point on a slab in our DFT code, with a search for lower electronic states, 2 runs (72 to 80 atoms): 37 to 40 s each on 16 vCPUs (Intel Xeon).", "searches for saddles and their ends with a learned potential, and not DFT (80 atoms): 18 s on one shared H100.", "rev-vdW-DF2 force constants of an adsorbate by finite differences in our DFT code, 2 runs (80 atoms): 248 to 576 s each on 16 vCPUs (AMD EPYC)."]}